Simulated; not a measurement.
{"formula": "Sr5P8", "space_group": "C2/m", "property": "point defect", "of": {"defect": "Si on P's site", "site": ["P", "4i", 0.4481, 0, 0.3393]}, "method": {"name": "r²SCAN+rVV10 supercell at one k-point, searched from several starting structures in PBEsol, corrected for its size, and set against HSE06's band edges", "program": "VASP 6.6.1, with our DFT code for the band edges and the permittivity, and pydefect 0.10.1 for the correction", "known_error": "Twenty-four acceptors' levels were 0.26 eV from measured ones on average, and mostly too deep; formation energies were 0.5 eV off for Schottky and Frenkel pairs, nearly all in halides, and a like calculation of neutral oxygen vacancies was 0.8 eV off."}, "notes": ["Only the nearest neighbours are listed, so longer bonds may be left out.", "The remaining notes are on the crystal's structure and ground state.", "The gap in r²SCAN+rVV10 is typically 20 to 30% too narrow, by our tests."], "caution": "Some of these results are doubtful; see the notes after them.", "structure": {"cell": {"a": 7.219, "b": 12.406, "c": 7.826, "beta": 108.19}, "sites": [["Sr", "2a", 0, 0, 0], ["Sr", "4g", 0, 0.3234, 0], ["Sr", "4h", 0, 0.1651, 0.5], ["P", "4i", 0.2891, 0, 0.7391], ["P", "4i", 0.4481, 0, 0.3393], ["P", "8j", 0.2245, 0.3527, 0.7352]], "relaxed_in": "r²SCAN+rVV10", "starting_structure": "a calculated one, made by putting other elements into a structure from the Materials Project or the Crystallography Open Database and relaxing it with the learned potential PET-OMat"}, "values": {"host_band_gap_eV": 1.87, "stable_charges": [1, -1], "further_charges_may_be_stable": true, "transition_levels": [{"charges": "+1/-1", "above_valence_band_eV": 0.24, "below_conduction_band_eV": 1.63}], "formation_energy_with_fermi_level_at_valence_band_top_eV": {"+1": 0.37, "-1": 0.84}, "formation_energy_with_fermi_level_in_mid_gap_eV": -0.09, "growth_for_these_energies": {"favours_the_defect": "most", "chemical_potentials_from_elements_at_0_K_eV": {"Si": -0.65, "P": -0.29}, "in_equilibrium_with": ["solid Sr₃P₄ from the Materials Project", "solid SrP₃ from the Materials Project", "solid Sr₄SiP₄ from the Materials Project"]}}, "ground_state": {"method": "r²SCAN+rVV10", "program": "our DFT code", "energy_above_hull_meV_per_atom": 5, "magnetic_order": "none"}, "notes_on_the_results": {"notes": ["Charges from +1 to −1 were calculated, in a supercell of 52 atoms whose images lie 11.4 Å apart. There, at one mean-value k-point, away from Γ, VASP relaxed eleven defect structures with PBEsol, and then, with r²SCAN+rVV10, the best at each charge that the defect held. A relaxation stops, often at its first step in the second functional, once it is predicted to gain under 4 meV more in the first or 8 meV in the second, and that gain is counted. One that runs out of steps may have up to 50 meV left. The size correction (after Kumagai and Oba) uses a static permittivity of 14 to 23 by axis. Of three sites it is on the one that is lowest at a charge of −1, by 2.53 and 2.54 eV in PBEsol. Its other charges were started only there, and on another site its levels may differ.", "Aligned by the mean electrostatic potential, HSE06's valence-band top lies 0.32 eV below r²SCAN+rVV10's, and its conduction-band bottom 0.14 eV above r²SCAN+rVV10's, whose gap is 1.41 eV with the supercell's settings. Unless it is said below, a deep level stays put while those edges move, so its depth changes by that edge's shift.", "The level (+1/−1) is where those two charges cross, but the charge 0 may be stable between them, since the search for a trapped hole found only one that has at most a quarter of its orbital on any one atom, and whose depth this method can't give. The charge of +1 may not be stable at all, since the state at a charge of 0 may lie lower.", "At a charge of −1, it has 4 P at 2.25 to 2.38 Å, where P had 4 P at 2.17 to 2.39 Å. At a charge of +1, it has 3 P at 2.19 Å, where P had 4 P at 2.17 to 2.39 Å (of which 1 P is now 3.28 Å away), and lies 0.4 Å off the site.", "These energies put the crystal 5 meV per atom above its competing phases of other formulas, which is within the functional's error, so it is taken as level with them, which narrows the chemical potentials' range or fixes them.", "These further numbers aren't settled. At a charge of 0 the search for a trapped hole found one that is bound by 0.17 eV, but only 17% of it lies on its leading atom. The distortion that traps the hole costs 0.36 eV, so that its light would peak at 1.34 eV.", "With the Fermi level less than 1.02 eV below the conduction-band bottom its energy is below zero, so it would form until it had pushed the Fermi level back."]}, "run_times": {"this_property": ["Our DFT code, r²SCAN single point, 2 runs (13 atoms): 5 s (30 k-points) and 23 s (120 k-points) on 4 vCPUs (AMD EPYC).", "Our DFT code, r²SCAN single point with band energies, 2 runs (13 atoms, 30 k-points): 6 s (bands at 46 k-points) and 10 s (bands at 78 k-points) on 16 vCPUs (AMD EPYC).", "Our DFT code, r²SCAN single point with band energies, 2 runs (13 atoms, 30 k-points): 13 s (bands at 10 k-points) and 14 s (bands at 30 k-points) on 4 vCPUs (AMD EPYC).", "Our DFT code, HSE06 single point with band energies (13 atoms, 48 k-points, bands at 6 k-points): 2.8 min on 16 vCPUs (AMD EPYC).", "Our DFT code, r²SCAN single point with band energies (13 atoms, 63 k-points, bands at 4 k-points): 12 s on 4 vCPUs (Intel Xeon).", "Our DFT code, r²SCAN DFPT Γ-point phonons, permittivity and Born charges with their ground state (13 atoms, 84 k-points, further k-points of its own for the field's response): 74 s on 16 vCPUs (AMD EPYC).", "pydefect, finite-size charge corrections, 20 runs: 2 to 3 s each on 4 vCPUs (Intel Xeon), summing to 41 s.", "Its runs, timed or not, include those on the perfect crystal, and any on an element, but not those behind its hull of competing phases."]}}